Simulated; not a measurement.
{"formula": "Fe2TaTe3", "space_group": "P2_1/m", "property": "magnetic ground state among collinear orders", "method": {"name": "r²SCAN+rVV10", "program": "dft", "known_error": "On metals of V to Ni other than oxides and halides in our tests, it told rightly whether a magnet has a net moment or is an antiferromagnet in 82 of 96, made strong magnets' net moments 14% too large on average, and gave moments to 13 of 22 that have no magnetic order. Its competing phases and elements may have used any of our builds. Put on one zero, their energies agreed within 0.13 meV per atom in nine of ten, but about one magnetic run in fifty ended in another state."}, "notes": ["The moments are spins alone, and a site's is that within a sphere whose radius is about 0.4 of its atom's shortest bond.", "A label such as Fe1 counts that element's sites, in the structure's order.", "The values with spin–orbit coupling rest on a further run, with no atom moved and the spins started along c. All the others leave it out.", "Moments that are too large can reverse the polarisation's sign, as they do in iron.", "In our tests, without rVV10, r²SCAN made most magnetic metals' net moments too large, a few by over half. A weak moment can be several times too large, and even a large one may not be real.", "r²SCAN puts the magnetic metals Cr, Fe and Co too low in energy beside many of their compounds, so this crystal's energy above the hull may be too high."], "caution": "Some of these results are doubtful; see the notes after them.", "structure": {"cell": {"a": 7.887, "b": 3.675, "c": 10.382, "beta": 107.93}, "sites": [["Fe", "2e", 0.0353, 0.25, 0.4408], ["Fe", "2e", 0.5908, 0.25, 0.0869], ["Ta", "2e", 0.2351, 0.25, 0.7098], ["Te", "2e", 0.5962, 0.25, 0.834], ["Te", "2e", 0.7116, 0.25, 0.4883], ["Te", "2e", 0.9409, 0.25, 0.173]], "relaxed_in": "r²SCAN+rVV10", "starting_structure": "a calculated one from the Alexandria database"}, "values": {"magnetic_order": "ferrimagnetic", "kind_of_order_is_decided_in_this_method": false, "net_moment_μB_per_formula_unit": 4.75, "magnetisation_T": 0.39, "site_moments_μB": {"Fe1": 2.58, "Fe2": 2.78, "Ta": -0.4}, "spin_polarisation_at_fermi_level_percent": -49, "with_spin_orbit": {"sizes_of_spin_moments_μB": {"Fe": {"from": 2.58, "to": 2.77}, "Ta": 0.39}, "net_spin_moment_μB_per_formula_unit": 4.75}, "without_it_on_the_same_k_points": {"sizes_of_spin_moments_μB": {"Fe": {"from": 2.58, "to": 2.78}, "Ta": 0.4}, "net_spin_moment_μB_per_formula_unit": 4.74}, "list_of_orders": [{"order": "parallel spins on Fe1 and Fe2 with Ta opposed", "energy_meV_per_magnetic_atom": 0}, {"order": "spins opposed in none of the Fe1–Fe1 pairs at 2.37 Å, none of the Fe2–Fe2 pairs at 2.66 Å, none of the Fe1–Fe2 pairs at 4.22 Å and all at 6.53 Å", "energy_meV_per_magnetic_atom": 2.4}, {"order": "spins opposed in none of the Fe1–Fe1 pairs at 2.37 Å, all of the Fe2–Fe2 pairs at 2.66 Å, none of the Fe1–Fe2 pairs at 4.22 Å and none at 6.53 Å", "energy_meV_per_magnetic_atom": 91}, {"order": "spins opposed in all of the Fe1–Fe1 pairs at 2.37 Å, none of the Fe2–Fe2 pairs at 2.66 Å, none of the Fe1–Fe2 pairs at 4.22 Å and all at 6.53 Å (0.2 μB on Ta)", "energy_meV_per_magnetic_atom": 231}]}, "ground_state": {"method": "r²SCAN+rVV10", "program": "dft", "energy_above_hull_meV_per_atom": 21}, "notes_on_the_results": {"notes": ["By their coarse meshes of k-points, the list's energies can be several meV off.", "The polarisation is averaged over about 0.1 eV, and is negative since it favours the minority spin.", "The magnetic order is undecided, since the lowest states are too close to rank with confidence. One of them has opposed spins and no net moment, and the values are for another.", "This is the lowest state found from 29 collinear starts. The list's distances and energies, per Fe, are from rougher runs with fewer k-points, on the structure relaxed from parallel spins. With the two compared states relaxed and with the full k-points, the best other state whose large spins aren't parallel lies 2.1 meV per Fe higher. The list leaves out further states, from +94 up."]}}